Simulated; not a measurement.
{"formula": "Gd3MoO7", "space_group": "Pnma", "property": "band gap and magnetic moments under pressure", "method": {"name": "r²SCAN+U (U = 2.7 eV on Mo), from cells of slightly less and more volume with the shape and atoms relaxed, at 0 K", "program": "dft", "known_error": "In our tests of r²SCAN on nine mostly stiff crystals without moments, the gap's dE/d ln V was on average 1.0 eV from the measured one and its dE/dP 7 meV per GPa, though a soft crystal's error per GPa can be many times that, and those tests say nothing of a magnet's slopes."}, "notes": ["The remaining notes are on the crystal's structure and ground state.", "The gap in r²SCAN+U may be too narrow, but a U on Mo or W can also open a gap in a crystal that is really a metal.", "r²SCAN+U can choose the wrong magnetic order, or give one to a crystal that really has none."], "caution": "Some of these results are doubtful; see the notes after them.", "structure": {"cell": {"a": 7.396, "b": 10.666, "c": 7.543}, "sites": [["Gd", "4c", 0.017, 0.25, 0.2], ["Gd", "8d", 0.2466, 0.5256, 0.0417], ["Mo", "4c", 0.4959, 0.25, 0.7548], ["O", "4c", 0.2449, 0.25, 0.6505], ["O", "8d", 0.0398, 0.1262, 0.9498], ["O", "8d", 0.0454, 0.6086, 0.3952], ["O", "8d", 0.2396, 0.6164, 0.7684]], "relaxed_in": "r²SCAN+U (U = 2.7 eV on Mo)", "starting_structure": "a calculated one from the Alexandria database"}, "values": {"gap_slope_with_pressure_meV_per_GPa": 2.5, "gap_slope_with_log_volume_eV": -0.33, "least_direct_gap_slope_with_log_volume_eV": null, "log_moment_slope_with_log_volume": 0.03, "hydrostatic_bulk_modulus_GPa": 133}, "ground_state": {"method": "r²SCAN+U", "program": "dft", "energy_above_hull_meV_per_atom": 3, "band_gap_eV": 1.24, "magnetic_order": "ferrimagnetic"}, "notes_on_the_results": {"notes": ["With 2% less and more volume (steps of 0.02 in ln V), and the shape and atoms relaxed, in the same magnetic order, the pressure changes by +2.74 and −2.58 GPa, which is a bulk modulus of 133 GPa. Each 1% of volume changes a by 0.31%, b by 0.14% and c by 0.55%.", "The r²SCAN+U gap changes by +5 meV when squeezed and by −8 meV when stretched, so dE/d ln V is −0.33 eV and dE/dP is 2.5 meV per GPa.", "The least direct gap changes by −15 meV when squeezed and by −9 meV when stretched. Those make no single slope. The squeezed side alone gives a dE/d ln V of 0.77 eV and the stretched side −0.44, and neither counts as a result.", "The integral of the spin density's size, which is 2.02 μB per atom, changes by −0.05% when squeezed and by +0.05% when stretched, so d ln m/d ln V is 0.03. The net moment doesn't change.", "A slope of under 1 eV in the volume is within the method's error, so even its sign is unsure."]}, "run_times": {"this_property": ["r²SCAN+U relaxation in a fixed cell, 6 runs (44 atoms, 72 k-points, spin-polarised): from 1.7 min (2 steps) to 5.8 min (6 steps) on 16 vCPUs (Intel Xeon), summing to 23 min.", "r²SCAN+U single point with band energies, 3 runs (44 atoms, 72 k-points, bands at 35 k-points, spin-polarised): 75 to 84 s each on 16 vCPUs (Intel Xeon), summing to 4.0 min.", "Together these used 7.2 vCPU-hours."]}}